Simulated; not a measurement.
{"material": "amorphous SiO₂/largely crystalline HfO₂ with an oxide layer of Tm", "family": "dipole layers between amorphous silica and largely crystalline hafnia", "design": {"dopant": "Tm", "codopant": null, "share": 50}, "added_cations_1e14_per_cm2": {"Tm": 7.26}, "method": "Learned potentials made this structure. NEP89 quenched the two films, and PET-MAD relaxed them, and then, with every mass set to 25 u, melted the middle of the stack at 5000 K, held it at 3200 K for 4.5 ps, cooled it to 1400 K in 9 ps and then to 100 K, and relaxed it. r²SCAN in our DFT code at 500 eV (PAW, Γ point, dipole correction) then relaxed it for up to 12 steps, towards 0.12 eV/Å. Atoms tagged 0 stayed where the potentials put them, and those tagged 2 moved as one body. The undoped stacks' and crystalline oxides' values were calculated beforehand in our DFT code, with the same PAW files. A threshold shift is the vacuum step of a blank, which is the same stack with a layer of HfO₂, less this stack's. The learned potential is poor for open 4f shells, so it melted Lu in place of Tm, and only the DFT relaxation tells the two apart. There Tm is trivalent, with its 4f electrons held in the core, so their levels are left out of the gap.", "check_against_measurements": "This method missed its check: for six elements, differences between mean shifts were 0.32 V off, where 0.25 was allowed and predicting no change gives 0.44. That supports a large change's direction, and not its size. The other quantities are unchecked. No measured shift was compared for Tm.", "limits": "There is no silicon channel, gate metal or fixed charge, and the layer was put at the interface by hand. The potentials have no explicit long-range electrostatics. PET-MAD's energies favour large dipoles more than r²SCAN's do, so it probably exaggerates differences between layers. The slab's free faces can set its gap. The melt's height is fixed by an assumed volume for each oxide, which the added thickness mostly repeats.", "note": "This is one small glass. Its step scatters from glass to glass by 0.6 to 1.2 V, depending on the layer, so only the mean of many is a prediction. A state's shares are as our DFT code divides it among the atoms, and another division would give other shares.", "caution": "Some of these results are doubtful; see the notes after them.", "zero_of_the_shifts": "The blank only adds HfO₂ to HfO₂, which should shift nothing, yet its vacuum step lies 0.26 ± 0.05 V from that of the stack with no layer, for an unknown cause. So the zero of these shifts is unsure by about that much, and those from the blank were mostly more negative than the measured ones.", "threshold_shift_of_all_cells_V": {"mean": -0.266, "standard_error": 0.083, "cells": 126, "mean_from_the_stack_with_no_layer": -0.01}, "r2SCAN": {"vacuum_step_hafnia_less_silica_eV": -2.476, "slab_gap_eV": 2.799, "highest_filled_state_shares": {"Si": 0.02, "O": 0.95, "Hf": 0.0, "Tm": 0.02}, "lowest_empty_state_shares": {"Si": 0.0, "O": 0.43, "Hf": 0.56, "Tm": 0.0}, "threshold_shift_V": 0.968, "largest_force_left_eV_per_angstrom": 2.011, "dopants": {"Tm": {"effective_coordination_number": 4.81, "oxygen_bond_angstrom": 2.185, "share_of_its_oxygens_on_Si": 0.58, "share_of_its_oxygens_on_Hf": 0.55}}, "Si_O_Si_bridges": 37, "oxygens_on_one_Si": 22, "O_O_bonds": 0}, "structure_from_the_learned_potentials": {"cell_angstrom": [10.5, 10.5, 29.0], "elements": "Si O O O O O O Si O Si O O Si O Si Si O O O O O O O Si O Si Si Si O Si O O Si O Si O O O Si Si O O O O O O Si Si O O O O O O Si Si O O O O O Si Si O O O O Si O Si O Si O Hf Hf O Hf Hf Hf O O Hf Hf O O Hf Hf O Hf O O O O O O O Hf O Hf Hf O O O Hf O O O O O O Hf O O Hf O O O Hf O O O Hf O O O Hf O Hf O O O O O O O Hf Hf O Hf Hf O O O O O Tm Tm Tm Tm O O O O Tm O O O Tm O Tm O O O Tm", "tags": "00010101010100010110011010101001110000010110100111100011001011001011111012222121222122121121212221111221221122111111122222211221112121211221211111111111111111111111", "positions_angstrom": [[4.192, 7.309, 6.208], [10.113, 2.678, 6.884], [5.676, 0.878, 5.086], [6.627, 0.87, 10.17], [7.445, 2.252, 6.592], [5.023, 6.554, 14.599], [2.158, 2.069, 6.363], [6.502, 7.302, 14.433], [2.629, 6.923, 5.981], [1.504, 2.114, 12.431], [1.363, 6.406, 8.309], [2.424, 8.04, 10.25], [7.486, 5.762, 8.543], [6.693, 7.176, 8.43], [5.198, 10.013, 5.905], [8.114, 0.36, 9.671], [8.448, 8.192, 6.342], [7.729, 5.335, 10.04], [6.409, 8.786, 15.141], [10.499, 6.681, 5.941], [5.989, 3.708, 5.218], [3.849, 3.29, 9.818], [4.894, 5.811, 9.698], [3.377, 1.341, 7.158], [8.855, 0.579, 13.62], [1.363, 6.176, 6.681], [4.268, 8.446, 19.158], [5.959, 2.256, 5.968], [9.818, 0.346, 15.99], [1.162, 3.162, 7.044], [6.44, 9.789, 6.926], [0.151, 7.005, 10.882], [1.456, 6.775, 9.942], [9.034, 0.2, 11.009], [8.837, 1.728, 7.189], [5.156, 6.067, 5.849], [8.263, 9.516, 8.745], [6.666, 4.734, 7.589], [5.213, 7.354, 9.046], [3.365, 2.608, 16.195], [4.788, 8.552, 5.302], [6.038, 3.534, 10.945], [5.209, 8.522, 10.112], [4.737, 2.256, 7.069], [8.377, 8.024, 17.547], [1.644, 3.34, 8.6], [6.424, 5.077, 5.994], [9.08, 1.306, 12.202], [8.821, 4.915, 17.439], [2.081, 1.706, 10.935], [3.127, 4.168, 15.683], [8.926, 6.031, 7.859], [8.643, 1.626, 8.797], [3.774, 10.405, 6.574], [6.362, 1.958, 11.39], [2.588, 5.036, 12.143], [4.245, 7.67, 7.806], [7.83, 5.786, 5.494], [4.204, 9.024, 12.951], [1.404, 4.589, 6.358], [2.25, 6.242, 13.156], [8.684, 1.148, 15.149], [8.938, 6.659, 6.349], [8.978, 0.225, 6.577], [1.975, 3.648, 12.71], [2.813, 1.052, 8.656], [2.11, 5.377, 10.634], [2.542, 2.403, 9.556], [1.922, 1.006, 13.474], [4.734, 4.434, 10.518], [7.083, 7.088, 12.961], [8.029, 9.513, 7.134], [4.223, 3.767, 20.205], [9.448, 1.5, 23.487], [4.2, 9.334, 22.386], [0.702, 7.895, 23.91], [5.949, 1.498, 23.488], [7.316, 6.144, 17.485], [9.448, 6.75, 23.486], [1.275, 10.211, 17.597], [2.45, 8.217, 22.094], [7.698, 9.336, 22.389], [2.45, 6.746, 23.483], [4.6, 2.146, 15.269], [0.696, 5.454, 23.853], [0.699, 4.083, 22.384], [2.022, 10.186, 19.363], [7.694, 5.456, 23.859], [2.377, 3.434, 19.312], [1.041, 3.77, 17.755], [7.7, 2.649, 23.913], [2.012, 1.783, 16.149], [5.95, 2.969, 22.098], [4.324, 7.272, 20.322], [7.701, 7.898, 23.914], [4.199, 7.895, 23.912], [7.698, 4.086, 22.387], [2.717, 8.172, 18.706], [9.273, 8.315, 19.344], [8.201, 1.54, 19.871], [8.198, 6.405, 19.503], [2.45, 2.966, 22.092], [4.197, 2.646, 23.912], [6.361, 6.916, 20.354], [7.694, 0.207, 23.862], [9.437, 0.247, 21.902], [7.75, 3.828, 20.249], [2.65, 7.004, 16.112], [0.702, 2.645, 23.911], [2.445, 0.242, 21.901], [2.064, 6.622, 19.94], [2.702, 5.446, 18.597], [3.855, 2.821, 17.797], [8.86, 4.683, 15.02], [5.916, 5.607, 18.926], [5.357, 1.254, 12.413], [7.188, 0.769, 15.667], [0.7, 9.333, 22.385], [9.448, 8.221, 22.098], [5.945, 0.246, 21.902], [0.696, 0.204, 23.855], [4.199, 4.084, 22.385], [2.446, 5.492, 21.9], [9.485, 2.601, 18.936], [1.604, 1.624, 19.382], [5.95, 6.747, 23.486], [5.943, 5.495, 21.9], [5.621, 3.563, 18.684], [9.398, 5.333, 13.198], [0.565, 9.154, 20.249], [4.2, 0.204, 23.857], [9.135, 2.714, 15.372], [5.95, 8.22, 22.098], [0.821, 4.34, 20.324], [9.437, 5.496, 21.901], [1.755, 5.365, 16.551], [9.49, 4.687, 19.376], [9.449, 2.971, 22.098], [2.45, 1.497, 23.485], [3.214, 7.874, 14.406], [4.199, 5.453, 23.856], [0.161, 5.538, 15.445], [6.584, 1.804, 18.827], [1.279, 8.516, 14.059], [0.186, 6.677, 19.271], [7.606, 5.213, 12.079], [0.281, 1.688, 17.457], [0.233, 6.988, 12.955], [7.153, 9.704, 17.15], [3.51, 9.659, 15.367], [4.043, 9.856, 19.939], [4.21, 4.812, 12.047], [6.154, 4.364, 16.847], [1.459, 10.327, 15.225], [8.676, 10.394, 18.813], [7.521, 6.398, 15.47], [7.105, 4.212, 13.956], [3.682, 9.462, 11.002], [10.399, 2.204, 12.224], [5.14, 0.107, 14.279], [5.643, 8.34, 18.314], [7.854, 2.336, 11.97], [7.572, 8.626, 20.382], [5.292, 4.343, 14.909]]}, "structure_after_r2SCAN": {"cell_angstrom": [10.5, 10.5, 29.0], "elements": "Si O O O O O O Si O Si O O Si O Si Si O O O O O O O Si O Si Si Si O Si O O Si O Si O O O Si Si O O O O O O Si Si O O O O O O Si Si O O O O O Si Si O O O O Si O Si O Si O Hf Hf O Hf Hf Hf O O Hf Hf O O Hf Hf O Hf O O O O O O O Hf O Hf Hf O O O Hf O O O O O O Hf O O Hf O O O Hf O O O Hf O O O Hf O Hf O O O O O O O Hf Hf O Hf Hf O O O O O Tm Tm Tm Tm O O O O Tm O O O Tm O Tm O O O Tm", "tags": "00010101010100010110011010101001110000010110100111100011001011001011111012222121222122121121212221111221221122111111122222211221112121211221211111111111111111111111", "positions_angstrom": [[4.192, 7.309, 6.208], [10.113, 2.678, 6.884], [5.676, 0.878, 5.086], [6.541, 0.927, 10.035], [7.445, 2.252, 6.592], [4.597, 6.714, 14.417], [2.158, 2.069, 6.363], [6.049, 7.512, 14.261], [2.629, 6.923, 5.981], [1.297, 2.156, 12.313], [1.363, 6.406, 8.309], [2.272, 8.184, 10.131], [7.486, 5.762, 8.543], [6.693, 7.176, 8.43], [5.198, 10.013, 5.905], [8.043, 0.369, 9.633], [8.448, 8.192, 6.342], [7.73, 5.302, 10.026], [5.899, 8.98, 14.98], [10.499, 6.681, 5.941], [5.989, 3.708, 5.218], [3.771, 3.274, 9.874], [4.912, 5.836, 9.797], [3.377, 1.341, 7.158], [8.897, 0.628, 13.678], [1.363, 6.176, 6.681], [3.231, 8.578, 18.958], [5.959, 2.256, 5.968], [8.626, 0.522, 16.135], [1.162, 3.162, 7.044], [6.44, 9.789, 6.926], [0.097, 6.92, 10.859], [1.402, 6.848, 9.9], [8.873, 0.168, 11.025], [8.837, 1.728, 7.189], [5.156, 6.067, 5.849], [8.263, 9.516, 8.745], [6.666, 4.734, 7.589], [5.213, 7.354, 9.046], [2.645, 2.801, 15.943], [4.788, 8.552, 5.302], [5.928, 3.574, 10.975], [5.137, 8.552, 10.079], [4.737, 2.256, 7.069], [7.489, 8.25, 17.396], [1.644, 3.34, 8.6], [6.424, 5.077, 5.994], [8.91, 1.288, 12.188], [8.054, 5.172, 17.278], [1.888, 1.689, 10.855], [2.483, 4.355, 15.402], [8.926, 6.031, 7.859], [8.643, 1.626, 8.797], [3.774, 10.405, 6.574], [6.141, 1.935, 11.279], [2.414, 5.105, 12.097], [4.245, 7.67, 7.806], [7.83, 5.786, 5.494], [3.776, 9.142, 12.839], [1.404, 4.589, 6.358], [1.971, 6.264, 13.124], [8.023, 1.373, 14.912], [8.938, 6.659, 6.349], [8.978, 0.225, 6.577], [1.747, 3.704, 12.545], [2.813, 1.052, 8.656], [2.198, 5.502, 10.552], [2.486, 2.385, 9.549], [1.79, 1.068, 13.354], [4.597, 4.453, 10.559], [6.698, 7.319, 12.82], [8.029, 9.513, 7.134], [3.307, 3.96, 19.967], [8.437, 1.703, 23.229], [3.19, 9.537, 22.128], [-0.309, 8.098, 23.652], [4.938, 1.702, 23.23], [6.469, 6.343, 17.272], [8.437, 6.953, 23.228], [0.43, 10.444, 17.317], [1.439, 8.42, 21.836], [6.687, 9.54, 22.131], [1.439, 6.95, 23.225], [3.914, 2.326, 15.062], [-0.315, 5.657, 23.595], [-0.312, 4.286, 22.126], [1.074, 10.409, 19.127], [6.683, 5.659, 23.602], [1.51, 3.646, 19.027], [0.381, 3.942, 17.361], [6.69, 2.852, 23.655], [1.288, 1.966, 15.876], [4.939, 3.172, 21.84], [3.228, 7.429, 20.162], [6.69, 8.101, 23.656], [3.188, 8.098, 23.654], [6.687, 4.289, 22.129], [1.687, 8.366, 18.475], [8.313, 8.535, 19.202], [7.384, 1.807, 19.688], [7.199, 6.619, 19.303], [1.439, 3.17, 21.834], [3.186, 2.849, 23.654], [5.316, 7.193, 20.021], [6.684, 0.41, 23.604], [8.426, 0.45, 21.644], [6.752, 4.012, 19.989], [2.295, 7.14, 16.018], [-0.309, 2.848, 23.653], [1.434, 0.446, 21.643], [1.091, 6.803, 19.756], [1.774, 5.684, 18.385], [3.07, 3.007, 17.563], [8.33, 4.914, 14.948], [4.989, 5.767, 18.674], [4.924, 1.215, 12.044], [6.448, 1.088, 14.978], [-0.311, 9.536, 22.127], [8.437, 8.424, 21.84], [4.934, 0.449, 21.644], [-0.315, 0.407, 23.597], [3.188, 4.287, 22.127], [1.435, 5.695, 21.642], [8.649, 2.858, 18.722], [0.699, 1.848, 19.12], [4.939, 6.95, 23.228], [4.932, 5.698, 21.642], [4.814, 3.735, 18.486], [8.956, 5.376, 13.119], [-0.391, 9.413, 20.025], [3.189, 0.407, 23.599], [8.597, 2.871, 15.239], [4.94, 8.423, 21.84], [-0.105, 4.537, 20.052], [8.426, 5.699, 21.643], [1.239, 5.573, 16.291], [8.526, 4.949, 19.23], [8.438, 3.174, 21.84], [1.439, 1.7, 23.227], [2.832, 8.0, 14.29], [3.188, 5.656, 23.598], [-0.431, 6.02, 15.32], [5.819, 1.959, 18.539], [0.886, 8.589, 13.945], [-0.806, 6.908, 19.183], [7.191, 5.41, 11.995], [-0.524, 1.965, 17.181], [-0.097, 6.972, 12.938], [6.712, 10.127, 16.769], [3.002, 9.795, 15.28], [3.044, 10.0, 19.744], [4.056, 4.807, 12.12], [5.45, 4.514, 16.656], [1.034, 10.435, 15.071], [7.89, 10.579, 18.719], [7.019, 6.601, 15.311], [6.65, 4.398, 13.884], [3.579, 9.606, 10.823], [10.189, 2.242, 12.102], [4.483, 0.37, 14.047], [4.679, 8.369, 18.296], [7.534, 2.147, 12.144], [6.584, 8.854, 20.167], [4.718, 4.456, 14.651]]}, "notes_on_the_results": {"known_limit": "Where our DFT code holds a lanthanide's 4f shell in the core, it uses pslibrary's PAW files with an added f projector. That projector was set by agreement with VASP, so a repeat in VASP isn't wholly independent. "}, "run_times": ["melt and quench of 2 cells with the learned potential PET-MAD, 64 runs (164 atoms): 2,026 to 4,630 s each on 4 vCPUs (AMD EPYC, Intel Xeon).", "r²SCAN relaxation in our DFT code, 127 runs (164 atoms): 117 to 1,345 s each on 16 vCPUs (AMD EPYC, Intel Xeon).", "HSE06 single point in our DFT code, 4 runs (164 atoms): 503 to 930 s each on 16 vCPUs (AMD EPYC, Intel Xeon)."]}